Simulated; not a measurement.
{"formula": "La3SbTe2", "space_group": "Immm", "property": "Mössbauer parameters", "of": {"nucleus": "121Sb"}, "method": {"name": "r²SCAN+rVV10", "program": "dft", "known_error": "In our tests its isomer shifts missed 16 measured ones by 0.5 mm/s on average, and its quadrupole couplings missed 83 measured ones of various elements, three of them Sb's, by 10% in the median."}, "notes": ["The parameters are for atoms at rest. Velocities are for the γ ray of 37.13 keV. The coupling is eQVzz, for the ground level's tabulated quadrupole moment Q of −543 mb (Stone, IAEA, INDC(NDS)-0833, 2021).", "The isomer shift is against InSb, from the density at the nucleus by a straight line that is fitted to the measured shifts of 16 sites. In our tests that line put InSb itself at +0.47 mm/s, and not at zero. How well it ranks similar crystals hasn't been tested.", "Spin–orbit coupling is left out, which can move the gradients at and beside Sb and Te. In our tests it moved some heavy elements' by next to nothing, and Bi's in Bi₂Se₃ by over half."], "values": {"sites": {"Sb": {"isomer_shift_mm_per_s": 1.21, "quadrupole_coupling_mm_per_s": -1.17, "Vzz_1e21_V_per_m2": 2.67, "asymmetry": 0.55, "Vzz_axis": "along b (towards a neighbouring La)"}}}, "structure": {"cell": {"a": 4.587, "b": 6.477, "c": 13.781}, "sites": [["La", "2a", 0, 0, 0], ["La", "4i", 0, 0, 0.3384], ["Sb", "2d", 0.5, 0, 0.5], ["Te", "4j", 0.5, 0, 0.168]], "relaxed_in": "r²SCAN+rVV10", "starting_structure": "a calculated one from the Alexandria database"}, "ground_state": {"method": "r²SCAN+rVV10", "program": "dft", "energy_above_hull_meV_per_atom": 0, "magnetic_order": "none"}, "notes_on_the_results": {"notes": ["By Löwdin's projections, Sb's valence shell holds 1.52 s and 3.88 p electrons, of which the p orbital along the axis of Vzz holds 1.29 electrons, and the two across it 1.30 each on average. These counts move charge from anions to cations, so they compare only between sites with like neighbours, and to about 0.03 electron. In our tests an imbalance of under 0.2 electron followed the gradient poorly. In a few test crystals an s electron was worth about −19 mm/s of shift, and a p electron +1."]}, "run_times": {"this_property": ["r²SCAN+rVV10 single point with electric field gradients, 2 runs (6 atoms): 16 s (960 k-points) and 25 s (1,944 k-points) on 16 vCPUs (AMD EPYC).", "r²SCAN+rVV10 single point (6 atoms, 480 k-points): 46 s on 4 vCPUs (AMD EPYC).", "Together these used 14 vCPU-minutes."]}}